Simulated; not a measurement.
{"formula": "InSnICl2", "space_group": "P1", "property": "electric field gradients and quadrupole couplings", "method": {"name": "r²SCAN+rVV10", "program": "dft", "known_error": "In our tests on 74 crystals, 83 quadrupole couplings of various elements lay typically 10% from the measured ones, and within 25% four times in five, though small ones can be far off."}, "notes": ["The gradients are for atoms at rest. Vzz is the tensor's principal value of largest size. A coupling is the size of eQVzz/h, for the isotope's tabulated quadrupole moment Q (Stone, IAEA, INDC(NDS)-0833, 2021). A site's number counts its element's sites in the structure's order.", "Spin–orbit coupling is left out, which can move the gradients at and beside In, Sn and I. In our tests it moved some heavy elements' by next to nothing, and Bi's in Bi₂Se₃ by over half.", "The remaining notes are on the crystal's structure and ground state.", "The gap of a halide in r²SCAN+rVV10 is typically 25 to 35% too narrow, by our tests.", "With spin–orbit coupling a gap in r²SCAN+rVV10 is usually too narrow, so it needn't be nearer the real one than the gap without."], "caution": "The crystal's structure or ground state is in some doubt; see the notes after the results.", "values": {"sites": {"In": {"Vzz_1e21_V_per_m2": -5.17, "asymmetry": 0.41, "isotope": "115In", "quadrupole_coupling_size_MHz": 96.6, "highest_NQR_line_MHz": 15.9}, "Sn": {"Vzz_1e21_V_per_m2": -13.3, "asymmetry": 0.26}, "I": {"Vzz_1e21_V_per_m2": 30.8, "asymmetry": 0.33, "isotope": "127I", "quadrupole_coupling_size_MHz": 512, "highest_NQR_line_MHz": 151}, "Cl1": {"Vzz_1e21_V_per_m2": 9.74, "asymmetry": 0.73, "Vzz_axis": "towards a neighbouring Sn", "isotope": "35Cl", "quadrupole_coupling_size_MHz": 19.2, "highest_NQR_line_MHz": 10.4}, "Cl2": {"Vzz_1e21_V_per_m2": 10.3, "asymmetry": 0.54, "Vzz_axis": "towards a neighbouring Sn", "isotope": "35Cl", "quadrupole_coupling_size_MHz": 20.4, "highest_NQR_line_MHz": 10.7}}}, "structure": {"cell": {"a": 5.546, "b": 5.531, "c": 6.247, "alpha": 69, "beta": 106.78, "gamma": 85.41}, "sites": [["In", "1a", 0, 0, 0], ["Sn", "1a", 0.5484, 0.2451, 0.4027], ["I", "1a", 0.3137, 0.4915, 0.869], ["Cl", "1a", 0.5463, 0.7987, 0.3291], ["Cl", "1a", 1.006, 0.2336, 0.3576]], "relaxed_in": "r²SCAN+rVV10", "starting_structure": "a calculated one, made by putting other elements into a structure from the Materials Project or the Crystallography Open Database and relaxing it with the learned potential PET-OMat"}, "ground_state": {"method": "r²SCAN+rVV10", "program": "dft", "energy_above_hull_meV_per_atom": 81, "magnetic_order": "none"}, "notes_on_the_results": {"notes": ["By Löwdin's projections, Cl1's p orbital along the axis of Vzz holds 1.68 electrons, and the two across it 1.88 each on average; Cl2's p orbital along the axis of Vzz holds 1.67 electrons, and the two across it 1.88 each on average. These counts move charge from anions to cations, so they compare only between sites with like neighbours, and to about 0.03 electron. In our tests such counts followed large changes of a gradient, but not always those of about 10%.", "The remaining notes are on the crystal's structure and ground state.", "The crystal's relaxation moved far from the starting structure."]}, "run_times": {"this_property": ["r²SCAN+rVV10 single point with electric field gradients (5 atoms, 294 k-points): 13 s on 16 vCPUs (Intel Xeon).", "r²SCAN+rVV10 single point (5 atoms, 294 k-points): 15 s on 16 vCPUs (Intel Xeon).", "Together these used 7.5 vCPU-minutes."]}}